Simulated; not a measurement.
{"formula": "W2OF8", "space_group": "P1", "property": "infrared spectrum", "method": {"name": "r²SCAN+U+rVV10 (U = 3 eV on W), from the harmonic vibrations at Γ and the Born charges, with those charges from Berry phases, and with the electronic permittivity in HSE06", "program": "dft", "known_error": "In our tests of r²SCAN on 200 measured infrared and Raman lines of 41 crystals, half of the frequencies were within 1.6% and nine in ten within 7%, soft ones worst, but no intensity was compared with a measurement; none of those tests was on a magnet."}, "notes": ["In our tests HSE06's electronic permittivity was 5% below the measured one in MnO, and 7 to 25% below PBEsol+U's in four oxides.", "By symmetry, the optical modes are 30A, seen in both Raman and infrared spectra.", "Only a few kinds of bond are examined in naming a mode's motion, so it may also stretch others.", "The lines are at their harmonic, transverse frequencies. Stability away from Γ wasn't calculated. Intensities are areas, averaged over directions and for a mole of the formula as it's written. A relative one has the largest as 100. Only the main shares of the kinetic energy are given.", "The values leave out spin–orbit coupling.", "The remaining notes are on the crystal's structure and ground state.", "The magnetic orders were compared without spin–orbit coupling, which is strong on W, and can change which is lowest.", "r²SCAN+U+rVV10 can choose the wrong magnetic order, or give one to a crystal that really has none.", "A U can give moments to a compound with one d electron that really has none, as it does the metal SrVO₃, and VO₂, whose ions really pair.", "With a U, an order of the d orbitals can distort a crystal far more than it really does."], "caution": "Some of these results are doubtful; see the notes after them.", "values": {"infrared_active_lines": 30, "strongest_line_cm-1": 390, "its_intensity_km_per_mol": 472, "total_intensity_km_per_mol": 3620, "highest_polar_longitudinal_frequency_cm-1": 925, "lines": [{"frequency_cm-1": 77, "symmetry": "A", "relative_intensity": 0, "raman_active": true, "kinetic_energy": "W 65%, F 35%"}, {"frequency_cm-1": 101, "symmetry": "A", "relative_intensity": 2, "raman_active": true, "kinetic_energy": "F 73%, W 26%"}, {"frequency_cm-1": 108, "symmetry": "A", "relative_intensity": 4, "raman_active": true, "kinetic_energy": "F 70%, W 28%"}, {"frequency_cm-1": 118, "symmetry": "A", "relative_intensity": 5, "raman_active": true, "kinetic_energy": "F 98%"}, {"frequency_cm-1": 126, "symmetry": "A", "relative_intensity": 1, "raman_active": true, "kinetic_energy": "F 80%"}, {"frequency_cm-1": 136, "symmetry": "A", "relative_intensity": 4, "raman_active": true, "kinetic_energy": "F 82%, W 15%"}, {"frequency_cm-1": 141, "symmetry": "A", "relative_intensity": 2, "raman_active": true, "kinetic_energy": "F 86%"}, {"frequency_cm-1": 156, "symmetry": "A", "relative_intensity": 0, "raman_active": true, "kinetic_energy": "F 73%, W 25%"}, {"frequency_cm-1": 169, "symmetry": "A", "relative_intensity": 60, "raman_active": true, "kinetic_energy": "F 86%"}, {"frequency_cm-1": 180, "symmetry": "A", "relative_intensity": 10, "raman_active": true, "kinetic_energy": "F 85%"}, {"frequency_cm-1": 185, "symmetry": "A", "relative_intensity": 0, "raman_active": true, "kinetic_energy": "F 78%, W 22%"}, {"frequency_cm-1": 197, "symmetry": "A", "relative_intensity": 5, "raman_active": true, "kinetic_energy": "F 95%"}, {"frequency_cm-1": 203, "symmetry": "A", "relative_intensity": 1, "raman_active": true, "kinetic_energy": "F 90%"}, {"frequency_cm-1": 234, "symmetry": "A", "relative_intensity": 0, "raman_active": true, "kinetic_energy": "F 91%"}, {"frequency_cm-1": 274, "symmetry": "A", "relative_intensity": 17, "raman_active": true, "kinetic_energy": "O 43%, F 34%, W 23%"}, {"frequency_cm-1": 290, "symmetry": "A", "relative_intensity": 1, "raman_active": true, "kinetic_energy": "F 80%, W 18%"}, {"frequency_cm-1": 301, "symmetry": "A", "relative_intensity": 3, "raman_active": true, "kinetic_energy": "F 82%, W 15%"}, {"frequency_cm-1": 308, "symmetry": "A", "relative_intensity": 1, "raman_active": true, "kinetic_energy": "F 53%, O 30%, W 17%"}, {"frequency_cm-1": 311, "symmetry": "A", "relative_intensity": 12, "raman_active": true, "kinetic_energy": "O 72%, F 24%"}, {"frequency_cm-1": 389, "symmetry": "A", "relative_intensity": 78, "raman_active": true, "kinetic_energy": "F 97%", "motion": "stretches W–F"}, {"frequency_cm-1": 390, "symmetry": "A", "relative_intensity": 100, "raman_active": true, "kinetic_energy": "F 96%", "motion": "stretches W–F"}, {"frequency_cm-1": 421, "symmetry": "A", "relative_intensity": 28, "raman_active": true, "kinetic_energy": "F 82%", "motion": "stretches W–F"}, {"frequency_cm-1": 436, "symmetry": "A", "relative_intensity": 2, "raman_active": true, "kinetic_energy": "F 94%", "motion": "stretches W–F"}, {"frequency_cm-1": 629, "symmetry": "A", "relative_intensity": 41, "raman_active": true, "kinetic_energy": "F 92%", "motion": "stretches W–F"}, {"frequency_cm-1": 653, "symmetry": "A", "relative_intensity": 57, "raman_active": true, "kinetic_energy": "F 91%", "motion": "stretches W–F"}, {"frequency_cm-1": 674, "symmetry": "A", "relative_intensity": 72, "raman_active": true, "kinetic_energy": "F 86%", "motion": "stretches W–F"}, {"frequency_cm-1": 678, "symmetry": "A", "relative_intensity": 98, "raman_active": true, "kinetic_energy": "F 85%, W 15%", "motion": "stretches W–F"}, {"frequency_cm-1": 690, "symmetry": "A", "relative_intensity": 62, "raman_active": true, "kinetic_energy": "F 94%", "motion": "stretches W–F"}, {"frequency_cm-1": 724, "symmetry": "A", "relative_intensity": 0, "raman_active": true, "kinetic_energy": "F 99%", "motion": "stretches W–F"}, {"frequency_cm-1": 900, "symmetry": "A", "relative_intensity": 98, "raman_active": true, "kinetic_energy": "O 92%", "motion": "stretches W–O"}]}, "structure": {"cell": {"a": 4.843, "b": 4.854, "c": 6.525, "alpha": 85.09, "beta": 75.59, "gamma": 78.18}, "sites": [["W", "1a", 0, 0, 0], ["W", "1a", 0.113, 0.2393, 0.4952], ["O", "1a", 0.0647, 0.1158, 0.246], ["F", "1a", 0.1458, 0.3239, 0.7977], ["F", "1a", 0.2619, 0.5498, 0.3574], ["F", "1a", 0.3735, 0.8125, 0.9046], ["F", "1a", 0.4723, 0.0183, 0.4853], ["F", "1a", 0.6403, 0.2225, 0.0102], ["F", "1a", 0.7435, 0.4374, 0.5867], ["F", "1a", 0.8294, 0.7021, 0.1372], ["F", "1a", 0.9657, 0.9174, 0.6973]], "relaxed_in": "r²SCAN+U+rVV10 (U = 3 eV on W)", "starting_structure": "a calculated one from the Alexandria database"}, "ground_state": {"method": "r²SCAN+U+rVV10", "program": "dft", "energy_above_hull_meV_per_atom": 36, "magnetic_order": "antiferromagnetic"}, "notes_on_the_results": {"notes": ["The second strongest line, at 678 cm⁻¹, is 98% as strong as the strongest, so a small error could make them change places.", "The Born charges, as means over directions and each element's atoms, are 4.92 for W, −1.53 for O and −1.04 for F. A line's dipole needn't follow from the mean Born charges, since their principal values run from −3.28 to −0.62 for O and from −2.73 to −0.22 for F.", "The remaining notes are on the crystal's structure and ground state.", "The crystal's relaxation began in space group Cm with 11 atoms in the primitive cell, and didn't keep that symmetry.", "A U works against bonds between atoms of Mo or W, and favours moments in their place. In this crystal, atoms of Mo or W have moments, and their polyhedra share edges or faces. Not all such neighbours really bond. But if these do, their moments, their couplings and the gap may be false, and a form with shorter bonds may be more stable. An oxide may also seem much more stable than it is: of 36 with such moments, the U lowered the energy above the hull in 28, and by over 100 meV per atom in 11.", "The gap in r²SCAN+U+rVV10 may be too narrow, but a U on Mo or W can also open a gap in a crystal that is really a metal."]}, "run_times": {"this_property": ["r²SCAN+U+rVV10 finite-difference Γ-point phonons with their ground state (22 atoms, 60 k-points, spin-polarised): 2.5 h on 16 vCPUs (AMD EPYC).", "r²SCAN+U+rVV10 single point with Berry-phase polarisation, 67 runs (22 atoms, 100 k-points, spin-polarised): 23 to 55 s each on 16 vCPUs, summing to 41 min.", "HSE06 single point (22 atoms, 18 k-points, spin-polarised): 6.8 min on 16 vCPUs (AMD EPYC).", "HSE06 DFPT permittivity and Born charges with their ground state (22 atoms, 18 k-points, further k-points of its own for the field's response, spin-polarised): 5.2 min on 32 vCPUs (AMD EPYC).", "Together these used 55 vCPU-hours."]}}